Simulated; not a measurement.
{"formula": "Sc5IrCu4", "space_group": "P4/mmm", "property": "Mössbauer parameters", "of": {"nucleus": "193Ir"}, "method": {"name": "r²SCAN", "program": "dft", "known_error": "These runs use's own PAW data, which differ from the ground state's."}, "notes": ["Spin–orbit coupling is left out, which can move the gradients at and beside Ir. In our tests it moved some heavy elements' by next to nothing, and Bi's in Bi₂Se₃ by over half."], "values": {"sites": {"Ir": {"isomer_shift_mm_per_s": 1.35, "quadrupole_splitting_mm_per_s": -0.39, "Vzz_1e21_V_per_m2": -2.56, "asymmetry": 0, "Vzz_axis": "along c"}}}, "structure": {"cell": {"a": 3.21, "c": 16.368}, "sites": [["Sc", "1a", 0, 0, 0], ["Sc", "2g", 0, 0, 0.2001], ["Sc", "2g", 0, 0, 0.4009], ["Ir", "1d", 0.5, 0.5, 0.5], ["Cu", "2h", 0.5, 0.5, 0.0984], ["Cu", "2h", 0.5, 0.5, 0.3001]], "relaxed_in": "r²SCAN", "starting_structure": "a calculated one from the Alexandria database"}, "ground_state": {"method": "r²SCAN", "program": "dft", "energy_above_hull_meV_per_atom": 20, "magnetic_order": "none"}, "notes_on_the_results": {"notes": ["The parameters are for atoms at rest. Velocities are for the γ ray of 73 keV. The splitting has the sign of eQVzz, for the ground level's tabulated quadrupole moment Q of +751 mb (Stone, IAEA, INDC(NDS)-0833, 2021).", "By Löwdin's projections in the DFT code, Ir's d orbitals hold 8.12 electrons, and dxy + dx²−y² − (dxz + dyz)/2 − dz² is −0.06, with z along the axis of Vzz. These counts move charge from anions to cations, so they compare only between sites with like neighbours, and to about 0.03 electron. A positive imbalance makes Vzz more positive, but uneven p orbitals, which aren't counted, often outweigh it.", "The isomer shift is against Ir metal, from the density at the nucleus by a straight line that is fitted to the measured shifts of 7 sites. So few sites make the known error itself unsure, and five of them are complex ions, which we calculated in salts of our own choice."]}, "run_times": {"this_property": ["r²SCAN single point with electric field gradients (10 atoms, 2,352 k-points): 2.6 min on 4 vCPUs (Intel Xeon).", "r²SCAN single point with electric field gradients on a coarser k-mesh as a check (10 atoms, 1,176 k-points): 29 s on 4 vCPUs (Intel Xeon).", "r²SCAN single point (10 atoms, 484 k-points): 29 s on 4 vCPUs (AMD EPYC).", "Together these used 14 vCPU-minutes."]}}